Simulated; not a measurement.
{"formula": "NbMoGaC", "space_group": "P-3m1", "property": "plasma frequency and Fermi velocity", "method": {"name": "r²SCAN", "program": "The DFT code and BoltzTraP2 26.3.1", "known_error": "In our tests on 28 metals, its plasma frequencies missed the measured ones by 13% in the median and were mostly too high, most of all in the magnets Fe and FeSn, at 1.7 and 2.6 times the measured."}, "notes": ["BoltzTraP2 interpolated the bands from 181 irreducible k-points. The sums over the Fermi surface are at 300 K, without spin–orbit coupling. The plasma frequency is Drude's, unscreened. All electrons are taken to have one mean free path λ, which isn't calculated. Correlations that make electrons heavier are left out."], "structure": {"cell": {"a": 3.111, "c": 13.205}, "sites": [["Nb", "2d", "1/3", "2/3", 0.0931], ["Mo", "2d", "1/3", "2/3", 0.4141], ["Ga", "2d", "1/3", "2/3", 0.7422], ["C", "1a", 0, 0, 0], ["C", "1b", 0, 0, 0.5]], "relaxed_in": "r²SCAN", "starting_structure": "a calculated one, made by putting other elements into a structure from the Materials Project or the Crystallography Open Database and relaxing it with the learned potential PET-OMat"}, "values": {"plasma_frequency_eV": 4.35, "rms_fermi_velocity_1e5_m_per_s": 4.56, "resistivity_times_mean_free_path_1e-16_ohm_m2": 12.9, "lowest_plasma_frequency_eV": 1.62, "highest_plasma_frequency_eV": 5.2, "resistivity_times_mean_free_path_along_best_axis_1e-16_ohm_m2": 9.18, "resistivity_times_mean_free_path_along_worst_axis_1e-16_ohm_m2": 67.7}, "ground_state": {"method": "r²SCAN", "program": "dft", "energy_above_hull_meV_per_atom": 52, "magnetic_order": "none"}, "notes_on_the_results": {"notes": ["The plasma frequency is 5.20 eV in the ab plane and 1.62 along c, with a root mean square of 4.35. On their own k-mesh, these sums have 0.48 states per eV and atom at the Fermi level.", "The resistivity times λ is 9.18 × 10⁻¹⁶ Ω m² in the ab plane and 67.7 along c, with a harmonic mean of 12.9."]}, "run_times": {"this_property": ["r²SCAN single point with band energies, 2 runs (8 atoms, 441 k-points): 12 s (bands at 100 k-points) and 20 s (bands at 181 k-points) on 4 vCPUs (AMD EPYC).", "r²SCAN single point with band energies (8 atoms, 441 k-points, bands at 320 k-points): 9 s on 16 vCPUs (AMD EPYC).", "BoltzTraP2, band interpolation and Boltzmann transport, 2 runs (8 atoms, 5 bands): 5 s (181 irreducible k-points) and 6 s (100 irreducible k-points) on 4 vCPUs (AMD EPYC).", "Together these used 5.3 vCPU-minutes."]}}